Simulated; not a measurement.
{"formula": "BaSrAsBr", "space_group": "R3m", "property": "band gap", "method": {"name": "HSE06, without phonons or spin–orbit coupling, but for the values that name the coupling", "program": "dft", "known_error": "In our tests on 150 semiconductors to which it gave 1 to 4 eV, HSE06 missed the measured gap by 0.3 eV on average, and was up to about 1 eV too narrow in ionic ones."}, "notes": ["In our tests on 16 gaps under 4 eV, HSE06 with the coupling was 0.2 eV narrower than measured on average, and it can be 1 eV narrower in an ionic crystal.", "Coordinates of k are in the reciprocal axes of the conventional cell."], "values": {"band_gap_eV": 1.92, "gap_type": "indirect", "valence_top_at": "Γ", "conduction_bottom_at": "zone-boundary point k = (0, 0.5, 1)", "least_direct_gap_eV": 2.0, "least_direct_gap_at": "zone-boundary point k = (0, 0.5, 1)", "band_gap_with_spin_orbit_eV": 1.85}, "structure": {"cell": {"a": 4.64, "c": 22.678}, "sites": [["Ba", "3a", 0, 0, 0], ["Sr", "3a", 0, 0, 0.4782], ["As", "3a", 0, 0, 0.7435], ["Br", "3a", 0, 0, 0.2346]], "relaxed_in": "r²SCAN+rVV10", "starting_structure": "a calculated one from the Alexandria database"}, "ground_state": {"method": "r²SCAN+rVV10", "program": "dft", "energy_above_hull_meV_per_atom": 7, "band_gap_eV": 1.51, "magnetic_order": "none"}, "notes_on_the_results": {"notes": ["The gap with spin–orbit coupling is HSE06's, less the 0.07 eV that the coupling takes from the gap in r²SCAN on this structure."]}, "run_times": {"this_property": ["HSE06 single point with band energies (4 atoms, 64 k-points, bands at 3 k-points): 9 s on 16 vCPUs (Intel Xeon).", "r²SCAN single point, 2 runs (4 atoms): 3 s (64 k-points) and 9 s (256 k-points) on 4 vCPUs.", "r²SCAN single point with band energies, 2 runs (4 atoms, 64 k-points): 4 s (bands at 21 k-points) and 5 s (bands at 48 k-points) on 4 vCPUs (AMD EPYC).", "r²SCAN+SOC single point with band energies (4 atoms, 64 k-points, with a search for the band edges over many further k-points): 13 s on 16 vCPUs (Intel Xeon).", "Together these used 7.3 vCPU-minutes.", "Of these, the runs added for a study of the band edges with spin–orbit coupling (methods run: r²SCAN, r²SCAN+SOC) used 4.9 vCPU-minutes.", "A calculation may also rest on runs that weren't added for it."]}}